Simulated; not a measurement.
{"title": "Ge dissolved in ε-TaN", "series": ["Ge in conducting nitrides, between the sites", "Ge in conducting nitrides, on a metal's site", "Ge in conducting nitrides, on a non-metal's site", "Guests in ε-TaN, between the sites", "Guests in ε-TaN, on the N site", "Guests in ε-TaN, on the Ta site"], "method": "Plane-wave PAW DFT in our DFT code, in a neutral periodic cell of the ideal crystal, of fixed size, at 0 K, with no zero-point energy or spin–orbit coupling. The learned potential PET-OMat-S 1.0 proposed starting structures, and gives none of the values. r²SCAN relaxed them with quicker settings: a 2×2×2 k-mesh, a smearing of 0.2 eV, coarser grids, larger cores for a host's late metals, and plane waves that fade out around 390 eV. r²SCAN's energies are single points at those structures, on a 5×4×4 mesh (interpolated from a coarser one) with that cutoff at 510 eV and a search for lower electronic and magnetic states, and are extrapolated from a smearing of 0.1 eV to none. PBEsol, RPBE and optB86b-vdW gave single points on the coarse mesh, with spin only where r²SCAN has moments and with those structures stretched to each one's own lattice, and take r²SCAN's correction for the mesh. Tantalum has 13 valence electrons.", "definitions": "A solution energy is that of putting one guest atom in the crystal, and is positive where that costs energy. The guest comes from diamond-cubic Ge. A removed host atom goes to a reservoir at either of two limits. Each is where the host meets that pure element (body-centred cubic Ta; N₂ gas) or, if that comes first, where the other element's vacancies cost nothing. Each method has its own limits, which are named as in r²SCAN. These are outer bounds, which ignore antisites, the host's other compounds and any that the guest would form. A relaxation volume is by how much the defect would swell the crystal at a fixed shape (which the bulk modulus also assumes), from the cell's pressure. The strain energy is roughly what that swelling would take off the solution energy, and hasn't been taken off. A route's highest saddle includes the making of any vacancy, and so is its activation energy in equilibrium, along its easiest direction. Routes and sites that aren't listed aren't compared, and may be lower.", "known_errors": "These solution energies haven't been checked against measurements. Interstitials' barriers in compounds haven't been checked against measurements. In compounds, activation energies were on average 51% off the measured ones, and 9 of 10 were too high. That misses our mark for the values. In tests, a final mesh 1.6 times as dense moved 9 solution energies by 0.03 eV on average (0.9% of their size, and 0.06 eV at most). Cells of twice the size moved 15 solution energies by 0.05 eV on average (1.4% of their size, and 0.19 eV at most). VASP in our DFT code's place moved 9 solution energies by 0.01 eV on average (0.3% of their size, and 0.03 eV at most).", "doubts": ["Some of these results are doubtful; see the notes after them."], "host": {"name": "ε-TaN", "structure": "the hexagonal ε phase", "space_group": "P-62m (189)", "r²SCAN lattice constants, Å": [5.201, 5.201, 2.909], "r²SCAN bulk modulus, GPa": 324, "supercell": "270 sites, at least 14.55 Å from their images", "formation energy, eV per atom": {"r²SCAN": -1.35, "PBEsol": -1.34, "RPBE": -0.98, "optB86b-vdW": -1.34}, "r²SCAN mean Bader charges, e": {"Ta": 1.72, "N": -1.72}, "r²SCAN chemical potentials, in eV from the pure elements'": {"Ta-rich": {"Ta": 0.0, "N": -2.7}, "N-rich": {"Ta": -2.7, "N": 0.0}}}, "sites": {"on the Ta site": {"solution energy, eV": {"against pure Ta": {"r²SCAN": 3.9, "PBEsol": 3.36, "RPBE": 3.34, "optB86b-vdW": 3.42}, "Ta-rich": {"r²SCAN": 3.9, "PBEsol": 3.36, "RPBE": 3.34, "optB86b-vdW": 3.42}, "N-rich": {"r²SCAN": 1.2, "PBEsol": 0.67, "RPBE": 1.38, "optB86b-vdW": 0.74}}, "agreement": "r²SCAN, PBEsol, RPBE and optB86b-vdW put its value against pure Ta from 3.34 to 3.90 eV, a spread of 14% of r²SCAN's value.", "in r²SCAN": {"guest's nearest atoms' distances, Å": {"N": [2.14, 2.14, 2.14]}, "guest's Bader charge, e": 0.58, "guest's Bader volume, Å³": 14.5, "guest's moment, μB": 0.0, "relaxation volume, Å³": 0.7, "those distances in the perfect crystal, Å": {"N": [2.04, 2.04, 2.04]}, "guest's distance from the site, Å": 0.0, "largest move of a host atom, Å": 0.1, "strain energy of the fixed cell, eV": 0.0, "atoms around the guest (x y z from it, Å)": "N -1.07 -1.86 0.00; N -1.07 1.86 0.00; N 2.14 0.00 0.00; Ta 0.00 0.00 -2.89; Ta 0.00 0.00 2.89; N -3.15 0.00 0.00; N 1.58 -2.73 0.00; N 1.58 2.73 0.00; Ta -2.61 -1.51 -1.45; Ta -2.61 -1.51 1.45; Ta -2.61 1.52 -1.45; Ta -2.61 1.52 1.45; Ta 2.62 -1.50 -1.45; Ta 2.62 -1.50 1.45; Ta 0.00 -3.02 -1.45; Ta 0.00 -3.02 1.45; Ta 2.62 1.50 -1.45; Ta 2.62 1.50 1.45; Ta 0.00 3.03 -1.45; Ta 0.00 3.03 1.45", "each Wyckoff site's energy over the lowest, with the quicker settings, eV": [["1a", 0.0], ["2d", 1.58]]}}, "on the N site": {"solution energy, eV": {"against pure N": {"r²SCAN": 7.31, "PBEsol": 7.16, "RPBE": 6.43, "optB86b-vdW": 7.15}, "Ta-rich": {"r²SCAN": 4.61, "PBEsol": 4.47, "RPBE": 4.46, "optB86b-vdW": 4.47}, "N-rich": {"r²SCAN": 7.31, "PBEsol": 7.16, "RPBE": 6.43, "optB86b-vdW": 7.15}}, "agreement": "r²SCAN, PBEsol, RPBE and optB86b-vdW put its value against pure N from 6.43 to 7.31 eV, a spread of 12% of r²SCAN's value.", "in r²SCAN": {"guest's nearest atoms' distances, Å": {"Ta": [2.29, 2.37, 2.37, 2.37, 2.37], "N": [2.84, 2.84, 2.94, 2.94, 2.94, 2.94]}, "guest's Bader charge, e": -1.03, "guest's Bader volume, Å³": 15.8, "guest's moment, μB": 0.0, "relaxation volume, Å³": 15.1, "those distances in the perfect crystal, Å": {"Ta": [2.04, 2.16, 2.16, 2.16, 2.16]}, "guest's distance from the site, Å": 0.12, "largest move of a host atom, Å": 0.38, "strain energy of the fixed cell, eV": 0.07, "atoms around the guest (x y z from it, Å)": "Ta 1.14 -1.99 0.00; Ta 1.06 1.48 1.53; Ta 1.06 1.48 -1.53; Ta -1.81 -0.18 -1.53; Ta -1.81 -0.18 1.53; N 2.60 1.13 0.00; N -2.28 -1.69 0.00; N 0.43 2.91 0.00; N -0.07 0.13 -2.93; N -0.08 0.13 2.94; N -2.73 1.08 0.00; Ta -1.62 2.81 0.00; Ta 0.95 -1.65 -2.90; Ta 0.95 -1.65 2.90"}}, "added, as an interstitial": {"solution energy, eV": {"r²SCAN": 7.68, "PBEsol": 7.43, "RPBE": 7.28, "optB86b-vdW": 7.36}, "agreement": "r²SCAN, PBEsol, RPBE and optB86b-vdW put it from 7.28 to 7.68 eV, a spread of 5% of r²SCAN's value.", "in r²SCAN": {"form": "The guest is on a site of N, 0.11 Å from its centre. An atom of N (2.2 Å from the guest) lies off the sites, 2.02 Å from an atom of Ta.", "guest's nearest atoms' distances, Å": {"N": [2.21, 2.82], "Ta": [2.32, 2.37, 2.37, 2.37, 2.4]}, "guest's Bader charge, e": -0.74, "guest's Bader volume, Å³": 14.6, "guest's moment, μB": 0.0, "relaxation volume, Å³": 20.3, "atoms around the guest (x y z from it, Å)": "N 1.62 -0.54 -1.41; Ta 1.18 -2.00 0.02; Ta -1.81 -0.18 1.51; Ta 1.10 1.47 1.50; Ta -1.78 -0.18 -1.56; Ta 1.07 1.49 -1.54; N -2.26 -1.70 -0.02; N 2.66 1.17 0.03; N -0.05 0.12 2.91; N -2.72 1.08 -0.02; N 0.46 2.91 -0.02; N -0.12 0.13 -3.01; Ta -1.60 2.80 -0.02; Ta 0.98 -1.66 2.88", "strain energy of the fixed cell, eV": 0.14}}}, "compared": {"Ta-rich": {"lowest of these sites": {"r²SCAN": "Ta site", "PBEsol": "Ta site", "RPBE": "Ta site", "optB86b-vdW": "Ta site"}, "each route's highest saddle over the guest on its lowest site, eV": {"as an interstitial": {"r²SCAN": 7.85, "PBEsol": 7.96, "RPBE": 7.6, "optB86b-vdW": 7.77}, "by Ta vacancies": {"r²SCAN": 7.07, "PBEsol": 7.48, "RPBE": 6.16, "optB86b-vdW": 7.22}}, "lowest of these routes": {"r²SCAN": "by Ta vacancies", "PBEsol": "by Ta vacancies", "RPBE": "by Ta vacancies", "optB86b-vdW": "by Ta vacancies"}}, "N-rich": {"lowest of these sites": {"r²SCAN": "Ta site", "PBEsol": "Ta site", "RPBE": "Ta site", "optB86b-vdW": "Ta site"}, "each route's highest saddle over the guest on its lowest site, eV": {"as an interstitial": {"r²SCAN": 10.55, "PBEsol": 10.65, "RPBE": 9.56, "optB86b-vdW": 10.45}, "by Ta vacancies": {"r²SCAN": 4.37, "PBEsol": 4.79, "RPBE": 4.2, "optB86b-vdW": 4.54}}, "lowest of these routes": {"r²SCAN": "by Ta vacancies", "PBEsol": "by Ta vacancies", "RPBE": "by Ta vacancies", "optB86b-vdW": "by Ta vacancies"}}}, "notes_on_the_results": {"doubts": ["The route as an interstitial has doubts, which its own record lists.", "The route by Ta vacancies has doubts, which its own record lists."]}, "run_times": ["r²SCAN relaxation of the perfect supercell, in our DFT code (270 atoms): 568 s on 16 vCPUs (AMD EPYC).", "r²SCAN single points at the full cutoff, on the fine mesh with a search for lower electronic states, and on the coarse mesh, in our DFT code (270 atoms): 63 s on one H200.", "single points in PBEsol, RPBE, optB86b-vdW, in our DFT code, 3 runs (270 atoms): 1,193 to 2,239 s each on 8 vCPUs (AMD EPYC, Intel Xeon).", "relaxations of a reference crystal or molecule in each functional, in our DFT code, 8 runs (1 to 8 atoms): 5 to 84 s each on 8 vCPUs (AMD EPYC, Intel Xeon).", "a search for single sites' forms with the learned potential PET-OMat-S 1.0, which only proposes structures, 2 runs (270 atoms): 297 to 580 s each on 4 vCPUs (AMD EPYC).", "r²SCAN relaxations of one site, in our DFT code, 2 runs (270 atoms): 479 to 1,271 s each on 8 vCPUs (AMD EPYC, Intel Xeon).", "r²SCAN single points at the full cutoff, on the fine mesh with a search for lower electronic states, and on the coarse mesh, in our DFT code, 9 runs (270 to 271 atoms): 75 to 177 s each on one H100.", "a search for forms and paths with the learned potential PET-OMat-S 1.0, which only proposes structures, 2 runs (271 atoms): 3,919 to 5,230 s each on 8 vCPUs (AMD EPYC).", "a stretch of the search for the lowest path, which is many r²SCAN relaxations and elastic bands, in our DFT code, 5 runs (271 atoms): 2,743 to 7,542 s each on 16 vCPUs (AMD EPYC, Intel Xeon).", "a stretch of the search for the lowest path, which is many r²SCAN relaxations and elastic bands, in our DFT code, 4 runs (271 atoms): 5 to 2,767 s each on one H100.", "a search for forms and paths with the learned potential PET-MAD-S 1.6, which only proposes structures (271 atoms): 10,627 s on 16 vCPUs (AMD EPYC).", "single points in PBEsol, RPBE, optB86b-vdW, in our DFT code (271 atoms): 172 s on one H100."]}